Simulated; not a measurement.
{"reaction": "WO(OH)4 → WO(OH)3 + OH", "what": "Loss of OH from tetrahydroxooxotungsten as a radical, in the gas", "ligands": {"OH": "hydroxo"}, "about": "Each species is calculated as one uncharged molecule in vacuum, in its lowest form found, whatever its form in a real solid, liquid or vapour. Molecules are chosen to fill series, and some have never been made.", "series": ["Loss of X from W(O)X4 as a radical, in the gas"], "method": {"program": "The DFT code, in Gaussian basis sets, with all electrons and scalar relativity (X2C).", "structures": "Shapes, conformers and spins were searched with the learned potential OrbMol-v2. The lowest few of each spin were then relaxed in PBE0-D3(BJ), which also gave the harmonic vibrations. That used x2c-TZVPPall on C and H, and the energies' basis on other atoms.", "energies": "Single points on those structures, each with a search for lower electronic states, in x2c-TZVPPall (quadruple zeta from K on) with added diffuse functions, and with no counterpoise correction. Open shells are unrestricted, and so is a singlet where that lowers it. Each species has the spin that is lowest in ωB97M-V, which is the main method. ωB97M(2) is a double hybrid. Its second-order term can fail badly for a partly filled d shell, above all in the first row.", "CCSD(T)": "On restricted Hartree–Fock orbitals, in x2c-TZVPPall, plus MP2's change on going to x2c-QZVPPall with added diffuse functions. Hf to Hg instead have cc-pwCVTZ-PP and cc-pwCVQZ-PP, with core potentials. The valence is correlated, with any shells just under it, and the rest is frozen. It isn't extrapolated to a complete basis.", "thermal_terms": "An ideal gas at 1 bar, of rigid rotors with PBE0-D3(BJ)'s unscaled harmonic vibrations. The entropy of modes under about 100 cm⁻¹ is damped by Grimme's formula. Only one conformer counts, so entropies and free energies of floppy molecules are rough. All the methods share these terms, and the spin–orbit shift.", "charges_and_bond_orders": "Intrinsic charges and spin populations come from the DFT code's own form of intrinsic atomic orbitals, and bond orders are Wiberg–Mayer indices in similar orbitals.", "spin_orbit_coupling": "Its shift is that of self-consistent two-component PBE0, in a triple-zeta basis with spin–orbit core potentials on heavy atoms. A light degenerate radical has its first-order lowering instead, and a free F, Cl or Br atom has its hydride's shift plus that lowering (an atom's from the DFT code's built-in PBE atom)."}, "check_against_measurements": "This reaction counts as unchecked, as the check had too few cases like it. On 30 measured transition metals' bond enthalpies (nearly all to F, Cl or methyl, and none of them to Zr or Hf), ωB97M-V is off by a mean of 18 kJ/mol (4.8%), and passes the marks that were set beforehand.", "check_of_the_search": "Of 139 random reactions that were searched again, with 2.5 times the effort and other random starts, 0 of 263 species and 2 of 32 saddles came out over 4 kJ/mol lower. The largest fall in a barrier was 41 kJ/mol (13%). The reaction enthalpies moved by a mean of 0.1 kJ/mol (0.04%). That leaves out 1 whose repeat hadn't ended.", "products_less_reactants": {"enthalpy_at_298_K_kJ_per_mol": {"ωB97M-V": 384.2, "PBE0-D3(BJ)": 384.7, "r²SCAN-D4": 404.3, "ωB97M(2)": 397.1, "CCSD(T)": 393.4}, "agreement": "The 5 values agree on its sign. They span 20 kJ/mol, or 5% of ωB97M-V's.", "its_parts_kJ_per_mol": {"ωB97M-V electronic energy": 395.8, "spin–orbit shift": -2.1, "PBE0-D3(BJ) zero-point energy": -14.3, "heating to 298 K": 4.8}, "PBE0-D3(BJ)_entropy_at_298_K_J_per_mol_K": 161, "ωB97M-V_Gibbs_energy_at_1_bar_kJ_per_mol": {"298 K": 336, "500 K": 303, "700 K": 271}, "D3(BJ)_dispersion's_part_of_PBE0's_value_kJ_per_mol": 5.3}, "the_broken_bond_in_PBE0-D3(BJ)": {"ligand": "OH", "distances_Å": {"W–O": 1.927}, "bond_order": 0.81, "relaxed_force_constant_N_per_m": 298, "ligand's_intrinsic_charge_e": -0.42, "ligand's_Bader_charge_e": -0.59, "electronic_energy_to_part_the_unrelaxed_fragments_kJ_per_mol": 466, "their_relaxation_afterwards_kJ_per_mol": {"the rest": -69, "the ligand": 0}}, "ceilings_on_the_rate": {"method": "A rough ceiling, as no path was searched: the equilibrium constant, times the rate at which the two products would rejoin if every collision of hard spheres 5 Å across did so, and at most kT/h. A barrier to rejoining, a change of spin or the need to line up makes the real rate lower, perhaps by powers of ten. It's the forward rate alone, in the high-pressure limit, so a small molecule at a reactor's pressure can be far slower, and a surface far faster. The rates aren't checked against measurements, and an error of 10 kJ/mol changes one 8-fold at 300 °C. The methods share their entropies, whose error can be tenfold too, and isn't in the spread.", "200 °C": {"log10_of_the_rate_per_s": {"ωB97M-V": -24.0, "PBE0-D3(BJ)": -24.0, "r²SCAN-D4": -26.2, "ωB97M(2)": -25.4, "CCSD(T)": -25.0}, "spread_across_methods_in_powers_of_ten": 2.2, "in_ωB97M-V": {"set_by": "the products' parting", "ΔH_kJ_per_mol": 384, "log10_of_the_prefactor_of_exp(−ΔH/RT)_per_s": 18.4}}, "300 °C": {"log10_of_the_rate_per_s": {"ωB97M-V": -16.6, "PBE0-D3(BJ)": -16.6, "r²SCAN-D4": -18.4, "ωB97M(2)": -17.8, "CCSD(T)": -17.4}, "spread_across_methods_in_powers_of_ten": 1.8, "in_ωB97M-V": {"set_by": "the products' parting", "ΔH_kJ_per_mol": 383, "log10_of_the_prefactor_of_exp(−ΔH/RT)_per_s": 18.3}}, "400 °C": {"log10_of_the_rate_per_s": {"ωB97M-V": -11.4, "PBE0-D3(BJ)": -11.5, "r²SCAN-D4": -13.0, "ωB97M(2)": -12.4, "CCSD(T)": -12.1}, "spread_across_methods_in_powers_of_ten": 1.6, "in_ωB97M-V": {"set_by": "the products' parting", "ΔH_kJ_per_mol": 382, "log10_of_the_prefactor_of_exp(−ΔH/RT)_per_s": 18.2}}}, "species": [{"species": "WO(OH)4", "name": "tetrahydroxooxotungsten", "formula": "H4O5W", "spin": "singlet", "starts_relaxed": {"by the learned potential": 32, "by DFT, until clearly higher": 3}, "in_PBE0-D3(BJ)": {"bonds_to_the_centre": [{"ligand": "O", "count": 1, "distances_Å": {"W–O": 1.684}, "bond_order": 1.83, "relaxed_force_constant_N_per_m": 946, "ligand's_intrinsic_charge_e": -0.56}, {"ligand": "OH", "count": 2, "distances_Å": {"W–O": 1.927}, "bond_order": 0.81, "relaxed_force_constant_N_per_m": 298, "ligand's_intrinsic_charge_e": -0.42}, {"ligand": "OH", "count": 2, "distances_Å": {"W–O": 1.882}, "bond_order": 0.93, "relaxed_force_constant_N_per_m": 394, "ligand's_intrinsic_charge_e": -0.34}], "angles_degrees": {"O–W–O": [79, 81, 90, 92, 102, 106, 107, 109, 145, 149]}, "centre's_charge_e": {"intrinsic": 2.06, "Bader": 3.11}, "dipole_moment_D": 3.4, "highest_filled_level_eV": -9.1, "orbital_gap_eV": 6.43, "zero_point_energy_kJ_per_mol": 152.4, "entropy_at_298_K_J_per_mol_K": 386, "strongest_harmonic_infrared_bands_[cm⁻¹,km/mol]": [[314, 162], [630, 221], [660, 402], [1060, 145], [3913, 350]], "atoms_Å": "W 0.000 0.000 0.000; O 1.633 0.352 0.213; O -0.067 -1.687 -0.928; H 0.377 -2.415 -0.485; O -0.430 -0.875 1.610; H -1.265 -1.293 1.824; O -0.979 1.540 0.488; H -1.474 2.023 -0.176; O -0.529 0.575 -1.752; H -0.405 -0.083 -2.440"}}, {"species": "WO(OH)3", "name": "trihydroxooxotungsten", "formula": "H3O4W", "spin": "doublet", "⟨S²⟩_in_ωB97M-V": 0.753, "starts_relaxed": {"by the learned potential": 32, "by DFT, until clearly higher": 6}, "in_PBE0-D3(BJ)": {"bonds_to_the_centre": [{"ligand": "O", "count": 1, "distances_Å": {"W–O": 1.69}, "bond_order": 1.87, "relaxed_force_constant_N_per_m": 920, "ligand's_intrinsic_charge_e": -0.61}, {"ligand": "OH", "count": 1, "distances_Å": {"W–O": 1.919}, "bond_order": 0.88, "relaxed_force_constant_N_per_m": 380, "ligand's_intrinsic_charge_e": -0.4}, {"ligand": "OH", "count": 1, "distances_Å": {"W–O": 1.894}, "bond_order": 0.92, "relaxed_force_constant_N_per_m": 410, "ligand's_intrinsic_charge_e": -0.38}, {"ligand": "OH", "count": 1, "distances_Å": {"W–O": 1.875}, "bond_order": 0.92, "relaxed_force_constant_N_per_m": 427, "ligand's_intrinsic_charge_e": -0.38}], "angles_degrees": {"O–W–O": [83, 111, 112, 114, 116, 117]}, "centre's_charge_e": {"intrinsic": 1.76, "Bader": 2.65}, "centre's_intrinsic_spin_population": 0.92, "dipole_moment_D": 2.78, "highest_filled_level_eV": -5.77, "orbital_gap_eV": 3.75, "zero_point_energy_kJ_per_mol": 115.6, "entropy_at_298_K_J_per_mol_K": 363, "strongest_harmonic_infrared_bands_[cm⁻¹,km/mol]": [[405, 149], [570, 169], [866, 128], [1045, 156], [3918, 204]], "atoms_Å": "W 0.000 0.000 0.000; O 0.014 1.371 -0.989; O 1.696 -0.897 -0.011; H 2.011 -1.227 -0.855; O 0.499 0.423 1.778; H 1.364 0.093 2.051; O -1.530 -1.077 -0.119; H -2.294 -0.930 -0.678"}}, {"species": "OH", "name": "hydroxyl radical", "formula": "HO", "smiles": "[OH]", "spin": "doublet", "⟨S²⟩_in_ωB97M-V": 0.753}], "run_times": ["search over shapes, conformers and spins, with the learned potential OrbMol-v2, 3 runs (2 to 10 atoms): 14 to 98 s each on 4 vCPUs (AMD EPYC, Intel Xeon).", "PBE0-D3(BJ) relaxations and vibrations, in the DFT code, 3 runs (2 to 10 atoms): 5 to 1,331 s each on 4 vCPUs (AMD EPYC).", "single points in four functionals, with PBE0's charges and bond orders, in the DFT code, 3 runs (2 to 10 atoms): 8 to 190 s each on 4 vCPUs (AMD EPYC).", "PBE0 single points without and with spin–orbit coupling, in the DFT code, 3 runs (2 to 10 atoms): 4 to 60 s each on 4 vCPUs (AMD EPYC).", "CCSD(T) in a triple-zeta basis, and MP2 in a quadruple-zeta one, in the DFT code, 2 runs (8 to 10 atoms): 130 to 304 s each on 16 vCPUs (AMD EPYC).", "CCSD(T) in a triple-zeta basis, and MP2 in a quadruple-zeta one, in the DFT code (2 atoms): 3 s on 4 vCPUs (AMD EPYC).", "PBE0-D3(BJ) single points of the two unrelaxed fragments, in the DFT code (8 atoms): 20 s on 4 vCPUs (AMD EPYC)."]}